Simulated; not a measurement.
{"formula": "Mg2Al2Se5", "space_group": "P-3m1", "property": "point defect", "of": {"defect": "Se vacancy", "site": ["Se", "1a", 0, 0, 0]}, "method": {"name": "DD-RSH-CAM supercell at one k-point, with the atoms held where r²SCAN+rVV10 left them after a search in PBEsol, and corrected for its size", "program": "VASP 6.6.1, with our DFT code for the band gap and the permittivities, and pydefect 0.10.1 for the correction", "known_error": "Seven anion vacancies' levels were 0.2 eV from measured ones on average."}, "notes": ["Charges from +2 to 0 were calculated, in a supercell of 63 atoms whose images lie 10.2 Å apart. There, at one mean-value k-point, away from Γ, VASP relaxed nine defect structures with PBEsol, and then, with r²SCAN+rVV10, the best at each charge that the defect held. A relaxation stops, often at its first step in the second functional, once it is predicted to gain under 4 meV more in the first or 8 meV in the second, and that gain is counted. One that runs out of steps may have up to 50 meV left. The size correction (after Kumagai and Oba) uses a static permittivity of 7.3 to 10.5 by axis. Of three sites it is on the one that is lowest at a charge of +2, by 0.63 and 2.93 eV in PBEsol. Its other charges were started only there, and on another site its levels may differ.", "The remaining notes are on the crystal's structure and ground state.", "The gap in r²SCAN+rVV10 is typically 20 to 30% too narrow, by our tests."], "caution": "Some of these results are doubtful; see the notes after them.", "values": {"host_band_gap_eV": 2.7, "stable_charges": [2, 1, 0], "further_charges_may_be_stable": true, "transition_levels": [{"charges": "+2/+1", "above_valence_band_eV": null, "below_conduction_band_eV": null}, {"charges": "+1/0", "above_valence_band_eV": null, "below_conduction_band_eV": null}]}, "structure": {"cell": {"a": 3.873, "c": 16.034}, "sites": [["Mg", "2d", "1/3", "2/3", 0.099], ["Al", "2d", "1/3", "2/3", 0.67], ["Se", "1a", 0, 0, 0], ["Se", "2d", "1/3", "2/3", 0.3956], ["Se", "2d", "1/3", "2/3", 0.8126]], "relaxed_in": "r²SCAN+rVV10", "starting_structure": "a calculated one from the Materials Project"}, "ground_state": {"method": "r²SCAN+rVV10", "program": "our DFT code", "energy_above_hull_meV_per_atom": 17, "magnetic_order": "none"}, "notes_on_the_results": {"notes": ["VASP then ran DD-RSH-CAM on three of the defect's structures and on the perfect cell, with the atoms held. Those are the states that were stable in r²SCAN or might become so, and the hybrid hasn't tested any other charge. The valence-band top is the perfect cell's highest level, moved by r²SCAN's step from its k-point to the true top, and the gap of 2.7 eV is DD-RSH-CAM's by our DFT code. DD-RSH-CAM's share of exact exchange falls from 100% at short range to 19% at long range, which is the inverse of the crystal's electronic permittivity, and is half way between at 0.4 Å.", "A carrier that is widely spread in r²SCAN isn't shown to be localised in the hybrid. In so small a cell its exchange with itself and the size correction then make its level too deep, so that isn't settled.", "As the Fermi level rises through the gap, the defect's charge seems to go from +2 to +1, then 0. (+2/+1) isn't settled, and came out 2.41 eV above the valence-band top and 0.29 eV below the conduction-band bottom. (+1/0) isn't settled, and came out 2.56 eV above the valence-band top and 0.14 eV below the conduction-band bottom. No negative state was found to be stable in the gap.", "Counting from the valence-band top, the study from r²SCAN+rVV10's energies, in HSE06's gap of 2.1 eV, has (+2/+1) not settled; (+1/0) not settled. Not all of that study's levels are settled.", "At a charge of +2, its 6 nearest Mg (at first 2.74 Å away) move about 0.35 Å outwards. At a charge of +1, with one unpaired electron, its 6 nearest Mg (at first 2.74 Å away) move about 0.15 Å outwards. At a charge of 0, its 6 nearest Mg (at first 2.74 Å away) move about 0.05 Å inwards.", "At a charge of +1 the structure wasn't relaxed in the hybrid, and may spread the electron too far in so polar a crystal, so its level may be deeper.", "No run was made at a negative charge, since the search stops where PBEsol shows no level of the defect's own for more electrons, so such a state isn't ruled out.", "The study in r²SCAN has these doubts, which the hybrid hasn't tested. With the Fermi level at the conduction-band bottom, Al on Se's site and a distant vacancy of Al together cost 1.1 eV less, so there this vacancy may turn into such a pair. A separate search, for the crystal's doping limits, found this defect lower, with a formation energy at the valence-band top of 3.85 eV at a charge of −1 and 5.51 eV at −2, though perhaps on another site. So a stable charge or a level may be missing or wrong here."]}, "run_times": {"this_property": ["Our DFT code, r²SCAN DFPT permittivity and Born charges with their ground state (9 atoms, 98 k-points, 300-point k-mesh for the density and further k-points of its own for the field's response): 29 s on 16 vCPUs (AMD EPYC).", "Our DFT code, RPA@r²SCAN dielectric matrix at one q-point with its ground state (9 atoms, 4 k-points, 869 empty bands, 150 eV screening cutoff): 13 s on 16 vCPUs (AMD EPYC).", "Our DFT code, DD-RSH-CAM single point (9 atoms, 72 k-points): 36 s on 16 vCPUs (AMD EPYC).", "Our DFT code, DD-RSH-CAM's screened stand-in single point with band energies (9 atoms, 72 k-points, bands at 1 k-point): 44 s on 16 vCPUs (AMD EPYC).", "Our DFT code, r²SCAN single point, 2 runs (9 atoms): 9 s (72 k-points) and 9 s (225 k-points) on 4 vCPUs (AMD EPYC).", "Our DFT code, r²SCAN single point with band energies, 2 runs (9 atoms, 72 k-points): 9 s (bands at 3 k-points) and 12 s (bands at 55 k-points) on 4 vCPUs (AMD EPYC).", "Our DFT code, HSE06 single point with band energies (9 atoms, 72 k-points, bands at 1 k-point): 37 s on 16 vCPUs (AMD EPYC).", "Our DFT code, r²SCAN single point with band energies (9 atoms, 144 k-points, bands at 4 k-points): 7 s on 4 vCPUs (AMD EPYC).", "Our DFT code, r²SCAN DFPT Γ-point phonons, permittivity and Born charges with their ground state (9 atoms, 98 k-points, 300-point k-mesh for the density and further k-points of its own for the field's response): 44 s on 16 vCPUs (AMD EPYC).", "pydefect, finite-size charge corrections, 13 runs: 2 to 5 s each on 4 vCPUs (AMD EPYC), summing to 41 s.", "Its runs, timed or not, include those on the perfect crystal, and the semilocal search for the defect's structures."]}}